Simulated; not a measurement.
{"formula": "Fe2GaO2(BO3)", "space_group": "Pbam", "property": "band gap and magnetic moments under pressure", "method": {"name": "r²SCAN+U (U = 2.5 eV on Fe), from cells of slightly less and more volume with the shape and atoms relaxed, at 0 K", "program": "dft", "known_error": "In our tests of r²SCAN on nine mostly stiff crystals without moments, the gap's dE/d ln V was on average 1.0 eV from the measured one and its dE/dP 7 meV per GPa, though a soft crystal's error per GPa can be many times that, and those tests say nothing of a magnet's slopes."}, "notes": ["The remaining notes are on the crystal's structure and ground state.", "In our tests on oxides, the gap in r²SCAN with a U missed measured ones by 0.5 eV on average, and was about as often too wide as too narrow.", "r²SCAN+U can choose the wrong magnetic order, or give one to a crystal that really has none."], "caution": "The crystal's structure or ground state is in some doubt; see the notes after the results.", "values": {"gap_slope_with_pressure_meV_per_GPa": 15.8, "gap_slope_with_log_volume_eV": -2.75, "least_direct_gap_slope_with_log_volume_eV": 2.87, "log_moment_slope_with_log_volume": 0.03, "hydrostatic_bulk_modulus_GPa": 175}, "structure": {"cell": {"a": 9.603, "b": 12.275, "c": 3.01}, "sites": [["Fe", "2a", 0, 0, 0], ["Fe", "2d", 0, 0.5, 0.5], ["Fe", "4g", -0.0061, 0.2741, 0], ["Ga", "4h", 0.2409, 0.1165, 0.5], ["B", "4h", 0.2385, 0.8643, 0.5], ["O", "4g", 0.1105, 0.1416, 0], ["O", "4g", 0.1262, 0.5858, 0], ["O", "4h", 0.1188, 0.3633, 0.5], ["O", "4h", 0.1629, 0.9604, 0.5], ["O", "4h", 0.1681, 0.7662, 0.5]], "relaxed_in": "r²SCAN+U (U = 2.5 eV on Fe)", "starting_structure": "a calculated one from the Materials Project"}, "ground_state": {"method": "r²SCAN+U", "program": "dft", "energy_above_hull_meV_per_atom": 0, "band_gap_eV": 1.73, "magnetic_order": "ferrimagnetic", "kind_of_order_is_decided_in_this_method": false}, "notes_on_the_results": {"notes": ["With 2% less and more volume (steps of 0.02 in ln V), and the shape and atoms relaxed, in the same magnetic order, the pressure changes by +3.65 and −3.33 GPa, which is a bulk modulus of 175 GPa. Each 1% of volume changes a by 0.26%, b by 0.25% and c by 0.49%.", "The r²SCAN+U gap changes by +55 meV when squeezed and by −55 meV when stretched, so dE/d ln V is −2.75 eV and dE/dP is 15.8 meV per GPa.", "The least direct gap changes by −58 meV when squeezed and by +57 meV when stretched, so its dE/d ln V is 2.87 eV and its dE/dP is −16.4 meV per GPa.", "The integral of the spin density's size, which is 0.88 μB per atom, changes by −0.07% when squeezed and by +0.07% when stretched, so d ln m/d ln V is 0.03. The net moment doesn't change.", "The remaining notes are on the crystal's structure and ground state.", "The lowest calculated mixture of competing phases rests on the fitted energy of Fe, with which that metal's compounds are usually off by 0.1 eV for each of its atoms, and seldom by over 0.3. Alloys and other metal-rich compounds of Fe are left out in r²SCAN+U, and one of them might lower the mixture.", "The magnetic order is undecided, since the lowest states are too close to rank with confidence.", "The gap depends on the order: in r²SCAN+U and on the same k-points, another state, with opposed spins and no net moment, has a gap that is 0.06 eV wider."]}, "run_times": {"this_property": ["r²SCAN+U relaxation in a fixed cell, 6 runs (36 atoms, 108 k-points, spin-polarised): from 65 s (2 steps) to 6.2 min (5 steps) on 16 vCPUs (Intel Xeon), summing to 18 min.", "r²SCAN+U single point with band energies, 3 runs (36 atoms, 108 k-points, bands at 37 k-points, spin-polarised): 81 s to 2.1 min each on 16 vCPUs (Intel Xeon), summing to 5.2 min.", "Together these used 6.1 vCPU-hours."]}}